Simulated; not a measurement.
{"title": "A matched pair for the selective deposition of Ru: RuCp₂, with no inhibitor, on Ru(0001) and on Ta₂O₅", "precursor": "RuCp₂ [bis(cyclopentadienyl)ruthenium]", "co-reactant": "H₂ [hydrogen]", "series": ["Selective deposition: each precursor, with no inhibitor, on two surfaces. The first is bare Ru(0001), and the second is amorphous Ta₂O₅ with 4.7 OH per nm²", "Selective deposition: RuCp₂ [bis(cyclopentadienyl)ruthenium], with no inhibitor, on two surfaces. The first is bare Ru(0001), and the second is each member in turn"], "method": "Plane-wave PAW DFT, on periodic slabs. Learned potentials quenched any glass and proposed the poses and paths, and r²SCAN+rVV10 refined the lowest, so it gives the structures, bond lengths and charges. The other functionals' energies are single points on those structures, with hybrids only where the slab has a gap. A lower pose or path may exist, and only a few sorts of first reaction were searched.", "known_errors": "Such calculations failed our test of whether they predict a measured selectivity. A kinetic rule, which we fixed beforehand, turned their energies into a call of growth on one surface, on the other, or with no selectivity. It was right for 22 of 50 published cases (44%), where always saying “no selectivity” is right for 25. Of the 25 selective cases it got 6 and had 3 backwards, and it called 9 of the other 25 selective. Where all the functionals agreed it was right for 19 of 38. On 24 further cases it got 11, as does that same guess. This tests the slabs, the energies and that rule together, and says nothing of any one energy's accuracy. The simpler comparisons of rates that are given here weren't tested themselves, and neither they nor the methods' agreement should be read as a forecast of whether or where a film grows. Each surface is one small, ideal patch, which is taken to stay as it is. A rate is that of the most reactive site that was found, however scarce, so a face with few such sites can seem as reactive as one with many. Steps, grain boundaries, dirt, later reactions, the precursor's decomposition in the gas and the growth of nuclei are left out, so a ratio of first steps' rates isn't a film's selectivity. This method's transition states missed our check against measurements: r²SCAN+rVV10 put 18 of 19, mostly of small molecules on silicon and metals, lower against the gas than experiments do, and was off by 0.38 eV on average (76% of their mean size, or 3.7 decades in a rate at 250 °C), and rev-vdW-DF2 by 0.30 eV (59%). A second check judged r²SCAN+rVV10's mean errors by pass marks that we fixed beforehand. Its measurements are mostly of small molecules, and its desorptions mostly of weakly bound ones, near 200 K. The 55 free-energy barriers to desorption from metals were 22% off, mostly too high, which passes, but is no better than guessing one value for all (rev-vdW-DF2 was 30% off, mostly too low, and misses). Without Au and Ag r²SCAN+rVV10's error is 32%, which would miss. The 31 on bare oxides and graphite were 18% off, which passes (rev-vdW-DF2 was 29% off, and misses). The 20 prefactors of desorption were 1.5 decades off, mostly too high, which only just passes, but is no better than guessing one value for all. The 16 free-energy barriers to a first reaction on metals were 26% off, mostly too low, which misses (rev-vdW-DF2 was 26% off, mostly too low, and misses). The 14 free-energy barriers to a layer's decomposition on metals were 51% off, mostly too high, which misses, and is no better than guessing one value for all (rev-vdW-DF2 was 50% off, and misses). The worst was four times too high, in a perfect layer that left its fragments no free site, and 3 more layers gave no value. The 10 chances that a precursor reacts at a collision were 4.2 decades off, too high in 8, which misses, and is no better than guessing one value for all (rev-vdW-DF2 was 4.0 decades off, too high in 8, and misses). About half of those references are our estimates from the dose that saturates a face, whereas the calculation is for its best site. The 12 chances that H₂ or CH₄ reacts at a collision with a metal were 1.6 decades off, too high in 12, which passes (rev-vdW-DF2 was 1.0 decades off, too high in 10, and passes). The 43 full layers' densities were 27% off, which misses. On metals the outcome was right for 42 of 43 molecules that react on heating, and 18 of 27 that leave whole, which misses. Another 5 of its slowest cases hadn't ended. No rate was checked for a precursor of Mo, Ru or Hf, on a native oxide, or for any precursor on a layer. The Ta₂O₅ slab isn't in its lowest form. The values here count from the slab as it was prepared, unless they say otherwise.", "definitions": "Energies are electronic ones, in eV, with no zero-point term. A binding energy, a top and a reaction energy count from the surface and the molecule apart, and are negative where they lie lower. A reaction's top is its highest saddle, or what stands in for one, and its products may lie higher still. Its barrier is that top above the whole molecule's bound state, as it's given. No barrier was searched between that state and the gas or a path's start, so the desorption barrier is taken as the binding's size. A reaction's values are those of the site where its path was followed, and its product may lie lower at another. A table of the fastest reaction's rates takes each method's own fastest at each temperature. A star marks what is bound to the surface, and ·H a molecule or ligand that has taken up a hydrogen.", "rates": {"about": "Rates are by transition-state theory, from each named method's energies on r²SCAN+rVV10's structures, with a value for each temperature. The spread is the range of the methods' logarithms. rev-vdW-DF2 and optB88-vdW are close kin, so their agreement shows little. Gases are ideal, with their translation, rigid rotation, symmetry number and spin. Calculated vibrations are r²SCAN+rVV10's harmonic ones, of the whole molecule and of the surface's light atoms that it engages. A small imaginary one counts as real, and any under 50 cm⁻¹ is raised to that. Estimated vibrations come from a rule of ours, which turns a gas's rigid motions into soft vibrations and is fitted to calculated ones, so their prefactors are only typical ones. On 919 calculated states, most of them outside that fit, it misses the free energy's thermal part by 12% on average (about 13-fold in a rate at 280 °C), and by far more with bulky ligands, so it's shifted to match a like calculated state where there is one. Where H₂ meets a precursor's fragment, the estimate for a top or an added product is instead the median of the like calculated ones, which misses those by 7% on average. Every site is taken to cover 0.2 nm², to match the calculated one, to ignore its neighbours and to trap each molecule that strikes it while it's empty. Desorption follows from that by detailed balance. “At once” marks a constant over kT/h, about 10¹³ s⁻¹, where this theory fails and no spread is given. A reaction's rate is how fast an unreacted site is converted for good, if that were its only reaction. A product can fall back until its by-product leaves, or until a further step uses it up, which is assumed to take a second. Only the time that a site spends unreacted is counted, so a rate can exceed that step's. An H atom that splits off an arriving molecule on a metal is assumed not to return. The rate includes the wait for a molecule, so it can't exceed the collisions, and methods that all reach that limit may still differ on the barrier. Tunnelling, other conformers and a weakly bound molecule's free gliding are left out, so the spread isn't the whole error. These are single steps on an ideal face, and not rates of growth.", "celsius": [150, 250, 350], "pressures_Pa": {"precursor": 10, "co-reactant": 100}}, "surfaces": {"Ru(0001)": {"is": "bare Ru(0001)", "work_function_eV": {"r²SCAN+rVV10": 5.15}}, "Ta₂O₅": {"is": "amorphous Ta₂O₅ with 4.7 OH per nm²", "note": "This is one patch of 1.3 nm² of one glass, whose sites differ from each other and from other patches'.", "slab's_band_edges_from_the_vacuum_eV": {"r²SCAN+rVV10": {"highest_filled": -6.63, "lowest_empty": -2.87}, "HSE06-D3(BJ)": {"highest_filled": -7.41, "lowest_empty": -2.54}}}}, "precursor_on_the_clean_surfaces": {"Ru(0001)": {"cell": "1.01 nm², 64 atoms before the gas, 3×3 k-points and 510 eV", "doubts": ["Some of these results are doubtful; see the notes after them."], "whole_molecule": {"shortest_distances_Å": {"its Ru to the face's Ru": 2.47, "its C to the face's Ru": 2.13}, "its_most_stretched_bond": "Ru–C, by 111%", "bader_charge_of_the_bound_molecule_e": -0.47, "binding_energy_eV": {"r²SCAN+rVV10": -2.71, "rev-vdW-DF2": -2.33, "optB88-vdW": -2.21, "spread": "0.50 eV (18%)"}, "vibrations": "calculated"}, "fastest_reaction_by_r²SCAN+rVV10_at_250_C": {"equation": "RuCp₂ → C₁₀H₉Ru* + H*, by C–H scission", "doubts": ["Some of these results are doubtful; see the notes after them."], "sort": "scission of one of its C–H bonds", "lengths_at_its_top_Å": {"C–H, parting": 1.55}, "bader_charge_of_the_gas's_atoms_at_its_end_e": -0.76, "vibrations": "calculated", "log10_prefactor_per_second_at_250_C": 12.5, "notes_on_the_results": {"doubts": ["By r²SCAN+rVV10 at 250 °C its H could return within a second, so its rate holds only if that H is carried off."]}}, "log10_rate_of_the_fastest_reaction_per_site_per_second": {"r²SCAN+rVV10": [4.2, 4.2, 4.1], "rev-vdW-DF2": [4.2, 4.2, 4.1], "optB88-vdW": [4.2, 4.2, 4.1], "spread": [0.0, 0.0, 0.0]}, "notes_on_the_results": {"doubts": ["The bound molecule comes within 2.9 Å of its periodic image, so its energy includes that contact.", "The bound molecule has a bond far longer than in the gas (Ru–C, by 111%), so it's only loosely called whole. Its binding, and the barriers that count from it, are those of a molecule that has already opened or partly come apart."]}}}, "co_reactant_on_the_clean_surface": {"Ru(0001)": {"cell": "1.01 nm², 64 atoms before the gas, 3×3 k-points and 510 eV", "doubts": ["Some of these results are doubtful; see the notes after them."], "whole_molecule": {"shortest_distances_Å": {"its H to the face's Ru": 1.7}, "its_most_stretched_bond": "H–H, by 28%", "bader_charge_of_the_bound_molecule_e": -0.07, "binding_energy_eV": {"r²SCAN+rVV10": -0.68, "rev-vdW-DF2": -0.51, "optB88-vdW": -0.43, "spread": "0.25 eV (37%)"}, "vibrations": "calculated", "desorption": {"log10_prefactor_per_second_at_250_C": 14.7, "log10_rate_constant_per_second": {"r²SCAN+rVV10": [7.1, 8.5, 9.5], "rev-vdW-DF2": [9.1, 10.2, 10.9], "optB88-vdW": [10.1, 11.0, 11.6], "spread": [3.0, 2.5, 2.1]}}}, "fastest_reaction_by_r²SCAN+rVV10_at_250_C": {"equation": "H₂ → H* + H*", "doubts": ["Some of these results are doubtful; see the notes after them."], "sort": "scission of its H–H bond", "lengths_at_its_top_Å": {"H–H, parting": 1.17}, "bader_charge_of_the_gas's_atoms_at_its_end_e": -0.56, "barrier_eV": {"r²SCAN+rVV10": 0.02, "rev-vdW-DF2": 0.03, "optB88-vdW": 0.04, "spread": "0.02 eV"}, "top_eV": {"r²SCAN+rVV10": -0.66, "rev-vdW-DF2": -0.48, "optB88-vdW": -0.38, "spread": "0.28 eV (42%)"}, "reaction_energy_eV": {"r²SCAN+rVV10": -1.38, "rev-vdW-DF2": -1.17, "optB88-vdW": -1.04, "spread": "0.34 eV (25%)"}, "vibrations": "calculated", "notes_on_the_results": {"doubts": ["By r²SCAN+rVV10 at 250 °C its H could return within a second, so its rate holds only if that H is carried off."]}}, "log10_rate_of_the_fastest_reaction_per_site_per_second": {"r²SCAN+rVV10": [6.3, 6.2, 6.2], "rev-vdW-DF2": [6.3, 6.2, 6.2], "optB88-vdW": [6.3, 6.2, 6.2], "spread": [0.0, 0.0, 0.0]}, "notes_on_the_results": {"doubts": ["The bound molecule has a bond far longer than in the gas (H–H, by 28%), so it's only loosely called whole."]}}}, "co_reactant_on_what_the_precursor_leaves_at_250_C": {"Ta₂O₅": {"the_fragment": "It's the product of O–H* + RuCp₂ → O–Ru(C₅H₅)* + CpH. The fragment is taken as given. By r²SCAN+rVV10 at 250 °C and 10 Pa it forms at 10^-7.0 s⁻¹ for each site. An atom that is called the face's may be the fragment's.", "cell": "1.27 nm², 112 atoms before the gas, 1×1 k-points and 540 eV", "doubts": ["Some of these results are doubtful; see the notes after them."], "whole_molecule": {"shortest_distances_Å": {"its H to the face's Ru": 1.7}, "its_most_stretched_bond": "H–H, by 21%", "bader_charge_of_the_bound_molecule_e": -0.08, "binding_energy_eV": {"r²SCAN+rVV10": -0.51, "rev-vdW-DF2": -0.37, "optB88-vdW": -0.37, "HSE06-D3(BJ)": -0.51, "ωB97M-V": -0.55, "spread": "0.18 eV (35%)"}, "vibrations": "calculated", "desorption": {"log10_prefactor_per_second_at_250_C": 15.5, "log10_rate_constant_per_second": {"r²SCAN+rVV10": [10.4, 11.4, 12.0], "rev-vdW-DF2": [12.1, 12.8, "at once"], "optB88-vdW": [12.1, 12.8, "at once"], "HSE06-D3(BJ)": [10.4, 11.3, 12.0], "ωB97M-V": [9.9, 11.0, 11.7], "spread": [2.2, 1.8, null]}}}, "fastest_reaction_by_r²SCAN+rVV10_at_250_C": {"equation": "Ru(C₅H₅)* + H₂ → RuH(C₅H₅)* + H*, with that H on an atom that held the fragment", "doubts": ["Some of these results are doubtful; see the notes after them."], "sort": "scission of its H–H bond across the fragment's bond to the face", "lengths_at_its_top_Å": {"H–H, parting": 1.18, "H–O, forming": 1.15, "Ru–H, forming": 1.71}, "bader_charge_of_the_gas's_atoms_at_its_end_e": 0.32, "barrier_eV": {"r²SCAN+rVV10": 1.23, "rev-vdW-DF2": 1.15, "optB88-vdW": 1.21, "HSE06-D3(BJ)": 1.24, "ωB97M-V": 1.33, "spread": "0.18 eV (15%)"}, "reaction_energy_eV": {"r²SCAN+rVV10": -0.08, "rev-vdW-DF2": 0.0, "optB88-vdW": 0.06, "HSE06-D3(BJ)": -0.1, "ωB97M-V": -0.03, "spread": "0.16 eV"}, "vibrations": "calculated", "log10_prefactor_per_second_at_250_C": 13.0, "notes_on_the_results": {"doubts": ["By r²SCAN+rVV10 at 250 °C its product mostly falls back, so its rate rests on the assumed further step, and would be higher if that is quicker."]}}, "log10_rate_of_the_fastest_reaction_per_site_per_second": {"r²SCAN+rVV10": [-10.3, -10.1, -10.0], "rev-vdW-DF2": [-11.2, -10.9], "optB88-vdW": [-11.9, -11.5, -11.1], "HSE06-D3(BJ)": [-10.0, -9.9, -9.8], "ωB97M-V": [-10.9, -10.4]}, "other_reactions": [{"equation": "Ru(C₅H₅)* + H₂ → RuH* + CpH", "doubts": ["Some of these results are doubtful; see the notes after them."], "r²SCAN+rVV10": {"reaction_energy_with_the_by_product_in_the_gas_eV": 2.54}, "notes_on_the_results": {"doubts": ["Its top is a constrained structure, and no saddle."]}}], "notes_on_the_results": {"doubts": ["The bound molecule has a bond far longer than in the gas (H–H, by 21%), so it's only loosely called whole."]}}}, "comparison": {"about": "These are calculated steps on ideal slabs, and no forecast of whether or where a film grows, even where the methods agree. A rule that we built on such steps called 22 of 50 published cases of selective deposition rightly (44%), where always saying “no selectivity” gets 25. What follows comes from the same states as the rates above. The precursor's uptake is how often an empty site gains it for at least a second. Where the bound molecule stays that long, every collision is assumed to count, less any that a calculated saddle before that state turns back. Otherwise it's the collisions times the chance of its likeliest reaction that leaves its central atom there. It has a range where a product can fall back or carry that atom off, or where the whole molecule, if it ignored its neighbours, would fill most sites but leaves within a second, as the further step that uses that state up takes a second or no time. Where r²SCAN+rVV10 has a by-product leave within that second, its calculated exit is the further step, and gives no range.", "log10_of_the_precursor's_uptake_on_Ru(0001)_over_that_on_Ta₂O₅": {"r²SCAN+rVV10": [13.9, 11.2, 9.3], "rev-vdW-DF2": [14.7, 11.8, 9.9], "optB88-vdW": ["0.0 to 11.6", 9.3, 7.8], "spread": [14.7, 2.5, 2.1]}, "at_250_C": "By r²SCAN+rVV10, on Ru(0001) the precursor binds by 2.7 eV and stays, and is assumed to be taken up at every collision, which is an upper limit, as any barrier on its way in is left out. On Ru(0001) its bound state already has a bond far longer than in the gas, and so is partly reacted. On Ta₂O₅ the precursor is taken up by reacting (O–H* + RuCp₂ → O–Ru(C₅H₅)* + CpH), at about 10^-7 s⁻¹. Its calculated uptake is at least tenfold faster on Ru(0001) by all 3 methods."}}